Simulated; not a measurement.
{"formula": "Tl3ScNp2Te6", "space_group": "C2/m", "property": "effective masses", "method": {"name": "r²SCAN+rVV10 without spin–orbit coupling or phonons, as the bare bands' conductivity masses, averaged over each edge's carriers at 300 K", "program": "The DFT code and BoltzTraP2 26.3.1", "known_error": "We have no test on magnets or on f bands, whose masses depend strongly on the functional."}, "notes": ["A carrier's mass is the harmonic mean over directions.", "The distance to the next band is the least at one k-point, among the states within 0.1 eV of the edge.", "The masses are averaged over magnetic domains.", "The moments are held in their order, which a real crystal may have lost at 300 K. Another order, even of nearly the same energy, can halve or double a heavy mass.", "In reality an actinide's 5f bands are much changed by spin–orbit coupling and by correlation, which are left out, so the figures for any edge that is made of them are only a rough guide.", "The remaining notes are on the crystal's structure and ground state.", "A partly filled 5f shell has several states in r²SCAN, and a calculation can end in one that is up to 0.1 eV per atom above the lowest, with another gap and another ranking of the magnetic orders.", "The ground state's moments on neptunium are the spins alone, without the orbital moments that spin–orbit coupling brings. The real moments on neptunium, and their order, may be quite different, or they may vanish.", "With moments on an open 5f shell, the gap in r²SCAN+rVV10 was typically one to two thirds of HSE06's in our tests, both without spin–orbit coupling, which may narrow them.", "With spin–orbit coupling a gap in r²SCAN+rVV10 is usually too narrow, so it needn't be nearer the real one than the gap without.", "r²SCAN+rVV10 can choose the wrong magnetic order, or give one to a crystal that really has none."], "caution": "The crystal's structure or ground state is in some doubt; see the notes after the results.", "values": {"electron_mass_mₑ": 1.2, "electron_masses_by_direction_mₑ": {"at 2° from a": 0.71, "along b": 1.1, "at 2° from the normal to the ab plane": 3.2}, "electron_density_of_states_mass_mₑ": 3.3, "effective_density_of_conduction_states_at_300_K_per_cm3": 1.5e+20, "distance_to_the_next_conduction_band_of_its_spin_eV": 0.0, "hole_mass_mₑ": 0.35, "hole_masses_by_direction_mₑ": {"at 8° from [10−1]": 0.22, "at 13° from [101]": 0.4, "along b": 0.64}, "hole_density_of_states_mass_mₑ": 0.36, "effective_density_of_valence_states_at_300_K_per_cm3": 5.4e+18, "distance_to_the_next_valence_band_of_its_spin_eV": 0.34}, "structure": {"cell": {"a": 7.683, "b": 13.27, "c": 8.448, "beta": 107.6}, "sites": [["Tl", "2a", 0, 0, 0], ["Tl", "4g", 0, 0.3268, 0], ["Sc", "2d", 0, 0.5, 0.5], ["Np", "4h", 0, 0.1656, 0.5], ["Te", "4i", 0.2575, 0, 0.7196], ["Te", "8j", 0.2288, 0.3419, 0.7132]], "relaxed_in": "r²SCAN+rVV10", "starting_structure": "a calculated one from the Alexandria database"}, "ground_state": {"method": "r²SCAN+rVV10", "program": "dft", "energy_above_hull_meV_per_atom": 8, "magnetic_order": "antiferromagnetic"}, "notes_on_the_results": {"notes": ["The magnetic cell is twice as large as the crystal's primitive cell. That folds the bands, so the next band can be the same one, brought from another wavevector.", "The remaining notes are on the crystal's structure and ground state.", "In its magnetic order, a distortion strains the crystal by up to 0.2%, which is averaged out in the structure that is given.", "The ground state's band edges weren't searched for again with spin–orbit coupling, so its gap with that may be too wide."]}, "run_times": {"this_property": ["r²SCAN+rVV10 single point with band energies, with its SCF unconverged, 7 runs (24 atoms, 64 k-points, spin-polarised): from 5.1 min (bands at 38 k-points) to 14 min (bands at 320 k-points) on 16 vCPUs, summing to 74 min.", "r²SCAN+rVV10 single point with band energies, 7 runs (24 atoms, 64 k-points, spin-polarised): from 2.4 min (bands at 1 k-point) to 27 min (bands at 274 k-points) on 32 vCPUs, summing to 99 min.", "BoltzTraP2, band interpolation and Boltzmann transport (24 atoms, 24 bands, 811 irreducible k-points): 32 s on 4 vCPUs (Intel Xeon).", "Together these used 73 vCPU-hours."]}}